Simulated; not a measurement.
{"series": "Ions by the loss of C6H6 from M(C6H6)(CO)2, in the gas", "what_changes": "the central atom, M", "about": "These values are gathered from the members' own records, and the series may have further members that aren't given here. A pair of members is compared in the methods that have both. The methods disagree on it if two put it in opposite orders, each by more than any stated margin, and it's otherwise too close to tell if one is within that margin. Signs are counted likewise. A percentage is null where the mean size is within the margin. Agreement between methods doesn't show that they're right.", "quantities": [{"quantity": "the threshold at 0 K of dissociative ionisation, in eV", "methods_and_checks": ["A threshold is the least energy that an electron has to bring for the parts at rest, with no barrier or resonance calculated, and a negative one means that the step gives out energy. Single points in PySCF, in a triple-zeta basis with diffuse functions (quadruple zeta for CCSD(T)), on ωB97X-D3(BJ) structures, with a shared spin–orbit shift and, unless the value is vertical, zero-point energy. A member may never have been made. Each ion has the lowest form that any start reached. Other isomers weren't searched for, and may lie lower. The check that follows covers only the members that are marked as within it. On 16 measured thresholds of dissociative ionisation (of halomethanes, three hydrides and three carbonyls), ωB97M-V is off by a mean of 0.25 eV (2.1%), which passes the limit of 3% that was set beforehand, as do its trends."], "members": [{"member": "e⁻ + Cr(C6H6)(CO)2 → Cr(CO)2⁺ + C6H6 + 2 e⁻", "note": "The methods disagree on the spin of Cr(C6H6)(CO)2: the singlet is lower in B2GP-PLYP-D3(BJ), by up to 1.10 eV. The relaxed Cr(C6H6)(CO)2 is taken as the triplet in every method. In the reference determinant of B2GP-PLYP-D3(BJ), Cr(C6H6)(CO)2 is a mixture of spins (⟨S²⟩ is 2.70, against 2.00 for a pure triplet), which makes B2GP-PLYP-D3(BJ) less sure.", "ωB97M-V": 7.35, "PBE0-D3(BJ)": 7.69, "r²SCAN-D4": 8.47, "B2GP-PLYP-D3(BJ)": 7.46}, {"member": "e⁻ + Mo(C6H6)(CO)2 → Mo(CO)2⁺ + C6H6 + 2 e⁻", "note": "ωB97M-V lies 0.38 eV outside the other functionals' range for this value, so the main value is unsure. In smaller compounds of transition metals where it did so, CCSD(T) usually lay towards the others.", "ωB97M-V": 9.58, "PBE0-D3(BJ)": 9.97, "r²SCAN-D4": 10.16, "B2GP-PLYP-D3(BJ)": 10.41}, {"member": "e⁻ + W(C6H6)(CO)2 → W(CO)2⁺ + C6H6 + 2 e⁻", "note": "The sextet of W(CO)2⁺ lies too close to its quartet to be sure of its spin.", "ωB97M-V": 10.64, "PBE0-D3(BJ)": 10.86, "r²SCAN-D4": 10.91, "B2GP-PLYP-D3(BJ)": 11.33}], "agreement": {"margin": 0.05, "all methods": {"on_each_member's_sign": {"agree": 3, "disagree": 0}, "on_each_pair's_order": {"agree": 3, "disagree": 0}}, "PBE0-D3(BJ) against ωB97M-V": {"on_each_member's_sign": {"agree": 3, "disagree": 0}, "on_each_pair's_order": {"agree": 3, "disagree": 0}, "mean_difference": 0.317, "mean_absolute_difference_as_percent_of_the_mean_size": 3.4, "mean_absolute_difference_in_changes_between_members_as_percent_of_their_mean_size": 5.2}, "r²SCAN-D4 against ωB97M-V": {"on_each_member's_sign": {"agree": 3, "disagree": 0}, "on_each_pair's_order": {"agree": 3, "disagree": 0}, "mean_difference": 0.657, "mean_absolute_difference_as_percent_of_the_mean_size": 7.1, "mean_absolute_difference_in_changes_between_members_as_percent_of_their_mean_size": 25.8}, "B2GP-PLYP-D3(BJ) against ωB97M-V": {"on_each_member's_sign": {"agree": 3, "disagree": 0}, "on_each_pair's_order": {"agree": 3, "disagree": 0}, "mean_difference": 0.543, "mean_absolute_difference_as_percent_of_the_mean_size": 5.9, "mean_absolute_difference_in_changes_between_members_as_percent_of_their_mean_size": 21.9}}}, {"quantity": "the threshold at 0 K of dissociative attachment, with the electron on what remains, in eV", "methods_and_checks": ["A threshold is the least energy that an electron has to bring for the parts at rest, with no barrier or resonance calculated, and a negative one means that the step gives out energy. Single points in PySCF, in a triple-zeta basis with diffuse functions (quadruple zeta for CCSD(T)), on ωB97X-D3(BJ) structures, with a shared spin–orbit shift and, unless the value is vertical, zero-point energy. A member may never have been made. Each ion has the lowest form that any start reached. Other isomers weren't searched for, and may lie lower. Thresholds of attachment aren't checked against measurements."], "members": [{"member": "e⁻ + Cr(C6H6)(CO)2 → Cr(CO)2⁻ + C6H6", "note": "The methods disagree on the spin of Cr(C6H6)(CO)2: the singlet is lower in B2GP-PLYP-D3(BJ), by up to 1.10 eV. The relaxed Cr(C6H6)(CO)2 is taken as the triplet in every method. The methods disagree on the spin of Cr(CO)2⁻: the sextet is lower in PBE0-D3(BJ) and r²SCAN-D4, by up to 0.20 eV. The relaxed Cr(CO)2⁻ is taken as the quartet in every method. Its own record has more doubts.", "ωB97M-V": 1.27, "PBE0-D3(BJ)": 1.18, "r²SCAN-D4": 1.51, "B2GP-PLYP-D3(BJ)": 1.55}, {"member": "e⁻ + Mo(C6H6)(CO)2 → Mo(CO)2⁻ + C6H6", "ωB97M-V": 1.87, "PBE0-D3(BJ)": 1.62, "r²SCAN-D4": 1.45, "B2GP-PLYP-D3(BJ)": 1.94}, {"member": "e⁻ + W(C6H6)(CO)2 → W(CO)2⁻ + C6H6", "note": "In ωB97M-V, W(CO)2⁻ is a mixture of spins (⟨S²⟩ is 1.28, against 0.75 for a pure doublet), and no energy is corrected for that.", "ωB97M-V": 1.99, "PBE0-D3(BJ)": 1.9, "r²SCAN-D4": 1.75, "B2GP-PLYP-D3(BJ)": 2.22}], "agreement": {"margin": 0.05, "all methods": {"on_each_member's_sign": {"agree": 3, "disagree": 0}, "on_each_pair's_order": {"agree": 2, "disagree": 1}}, "PBE0-D3(BJ) against ωB97M-V": {"on_each_member's_sign": {"agree": 3, "disagree": 0}, "on_each_pair's_order": {"agree": 3, "disagree": 0}, "mean_difference": -0.143, "mean_absolute_difference_as_percent_of_the_mean_size": 8.4, "mean_absolute_difference_in_changes_between_members_as_percent_of_their_mean_size": 22.2}, "r²SCAN-D4 against ωB97M-V": {"on_each_member's_sign": {"agree": 3, "disagree": 0}, "on_each_pair's_order": {"agree": 2, "disagree": 1}, "mean_difference": -0.14, "mean_absolute_difference_as_percent_of_the_mean_size": 17.5, "mean_absolute_difference_in_changes_between_members_as_percent_of_their_mean_size": 91.7}, "B2GP-PLYP-D3(BJ) against ωB97M-V": {"on_each_member's_sign": {"agree": 3, "disagree": 0}, "on_each_pair's_order": {"agree": 3, "disagree": 0}, "mean_difference": 0.193, "mean_absolute_difference_as_percent_of_the_mean_size": 11.3, "mean_absolute_difference_in_changes_between_members_as_percent_of_their_mean_size": 29.2}}}]}